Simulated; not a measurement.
{"film": "amorphous In–Ga–Zn oxide (In:Ga:Zn = 4:1:1)", "defect": "an oxygen vacancy", "method": "Plane-wave PAW DFT in VASP 6.6.1, with the potentials In_d, Ga_d_GW, Zn, O and H, at 450 eV, in a periodic amorphous cell of about 72 metal atoms, made self-consistent at the one k-point (¼, ¼, ¼). Each run begins with a rough one in PBEsol, which in a charged cell gives a BRMIX warning, as it starts from neutral atoms. Every run is a single point at a structure that r²SCAN relaxed in our DFT code, in a cell that a learned potential had quenched. A defect's structure is a minimum from a search about one site. It needn't be the lowest there, nor its charge the stable one. The cell has one defect for about 100 O, and a uniform background cancels any charge. Its O are matched to the perfect film's by the least movement, which also names any vacant site, and a distance from the defect is from the nearest of that site and its H. The O K edge is the absorption of X-rays by one O's 1s electron, in the dipole approximation, as the mean of three polarisations. The cell is made self-consistent, without spin, with a whole 1s electron or half of one taken from that O and from the cell, in the meta-GGA r²SCAN or LAK. With that density held, the empty levels are found at four special k-points. A line's energy is its level, plus the cost in total energy of the whole hole in the same functional, plus one constant for each method, which puts crystalline ZnO's highest peak at 537.6 eV, the median of seven published spectra, which span 1.1 eV. Lines are Gaussians, 1 eV wide at half height, and there are no vibrations or excitations of a second electron. Everything is for 528 to 548 eV. The edge is where the cross-section first reaches 0.25 Mb, the mean energy is weighted by it, and a peak is a maximum that stands out by 3% of the highest. An initial-state shift is the depth of r²SCAN's 1s level with no hole, less the mean in the perfect cell. For that, the levels of the half of the atoms that lie furthest from the defect are aligned with the perfect cell's. The O is the hydroxyl's, or at a vacancy the one within 4 Å whose level the vacancy changes most, up or down. It's compared with the O at the same site of the perfect film. A film's spectrum would be the mean over all its O. The initial-state shifts aren't corrected for the charged defect's periodic images or background. In, Ga and Zn count as bonded to O within 2.65, 2.35 and 2.5 Å, and to H within 2.45, 2.2 and 2.25, and H to O within 1.3.", "film's_making": "The film is modelled by 7 cubic, periodic and stoichiometric cells of 174 atoms, with no surface and no hydrogen of their own. A learned potential cooled each from a melt, at 10 K/ps from 1,900 to 700 K, at no pressure. 1 more of this film's cells was dropped for beginning to crystallise. r²SCAN relaxed the cells to zero pressure, though a cube keeps a shear stress of about 1 GPa, and aged them: it put a vacancy (neutral, and +2) or a proton at each O, or a hydride beside each metal atom, relaxed, undid that and relaxed again, and kept any form that was over 0.04 eV lower with no O–O or metal–metal bond. A wider search can still find lower ones. A sputtered or ALD film isn't made so, and its structure may differ.", "known_errors": "At three sites in r²SCAN with a whole hole, a 3×3×3 mesh in place of the four k-points changed the cross-section by 1% on average, and moved the edge and peaks by at most 0.1 eV, though a faint peak can come or go. No larger cell was tried, and no second code has repeated a spectrum.", "lab_check": "Six measured peaks of crystalline β-Ga₂O₃, In₂O₃ and Mg(OH)₂ were compared with our nearest ones. On the scale that we had fixed beforehand, from the highest peaks of ZnO and MgO, r²SCAN's with a whole hole were 1.0 eV off on average, or 30% of the peaks' spacing, which misses our bar of 15%. That matched different peaks of MgO, so after seeing the spectra we set the scale here on ZnO alone. On it the miss is 0.5 eV (15%) with a whole hole in either functional, which is no fresh test. Half a hole does as well on the oxides, but gives no separate first peak in the hydroxide. The heights weren't checked, and we found no measured spectrum of a film like these or of a defect.", "series": "O K edges: oxygen vacancies in amorphous In–Ga–Zn oxide (In:Ga:Zn = 4:1:1)", "cell": {"name": "cell 5, site 157", "atoms_with_no_defect": "In48 Ga12 Zn12 O102", "side_Å": 13.17, "film's_density_g/cm³": 6.37}, "charge": "+2", "metals_about_the_vacant_site_in_the_perfect_film": "In2Ga", "atoms_within_4_Å_of_the_defect_or_described_below,_by_their_numbers_in_this_cell,_xyz_in_Å": "the vacant site: 0.00 0.00 0.00; O 74: 1.52 1.10 0.43; In 12: -0.62 1.44 1.22; Ga 48: 1.02 1.16 -1.36; O 126: -0.79 1.59 -1.20; O 111: -0.41 -0.57 2.16; O 77: 1.21 -0.35 -2.30; In 4: 0.51 -2.29 1.26; O 112: -2.79 -0.82 -0.70; Zn 71: -2.37 0.56 -1.91; O 113: 2.58 -1.68 0.48; Ga 57: 2.93 0.05 1.11; O 72: -0.37 -3.27 -0.33; O 92: -2.78 1.77 1.34; O 163: 0.44 1.93 3.11; O 122: -0.19 3.53 1.08; In 23: -2.15 -2.74 -1.33; Ga 59: 0.69 -1.92 -3.12; O 110: 2.07 2.50 -2.02; Zn 68: 3.24 -1.85 -1.33; O 160: -2.90 -1.89 1.95", "about_this_form": ["The perfect film here is a lower form of the cell, to which the search for this defect led."], "O": "atom 126", "is": "the most changed O within 4 Å", "neighbours_(and_how_many_O_each_metal_has)": "Ga at 1.86 Å (4 O), Zn at 2.02 Å (4 O), In at 2.24 Å (5 O), In at 2.43 Å (6 O)", "from_the_defect_Å": 2.14, "in_the_perfect_film": "Ga at 1.88 Å (5 O), Zn at 1.92 Å (4 O), In at 2.07 Å (5 O)", "moved_from_there_Å": 0.98, "initial-state_shift_in_r²SCAN_eV": 0.71, "of_which_the_change_from_the_perfect_film_eV": 0.83, "absorption_in_the_perfect_film": {"cross-section_in_Mb_at_every_0.5_eV_from_528_eV": {"r²SCAN, whole hole": "0.00 0.00 0.00 0.00 0.01 0.04 0.10 0.20 0.34 0.50 0.67 0.84 0.92 0.94 0.88 0.75 0.69 0.62 0.57 0.53 0.50 0.52 0.56 0.65 0.72 0.67 0.61 0.52 0.43 0.45 0.49 0.47 0.42 0.44 0.48 0.48 0.41 0.37 0.38 0.41 0.42", "r²SCAN, half a hole": "0.00 0.00 0.00 0.01 0.03 0.08 0.15 0.25 0.35 0.46 0.62 0.76 0.86 1.01 1.04 0.93 0.84 0.75 0.66 0.59 0.56 0.54 0.62 0.80 0.87 0.84 0.75 0.60 0.57 0.63 0.62 0.54 0.51 0.54 0.57 0.51 0.44 0.43 0.45 0.48 0.49", "LAK, whole hole": "0.00 0.00 0.00 0.00 0.01 0.04 0.11 0.22 0.37 0.54 0.72 0.86 0.88 0.88 0.83 0.73 0.67 0.59 0.54 0.51 0.49 0.50 0.53 0.62 0.69 0.64 0.57 0.51 0.43 0.43 0.48 0.46 0.42 0.44 0.47 0.47 0.40 0.36 0.37 0.40 0.41"}, "peaks_in_eV_(and_Mb)": {"r²SCAN, whole hole": "534.5 (0.94), 540.0 (0.72), 543.1 (0.49), 545.2 (0.49)", "r²SCAN, half a hole": "534.8 (1.05), 540.0 (0.87), 542.7 (0.64), 544.9 (0.58)", "LAK, whole hole": "534.5 (0.88), 540.0 (0.69), 543.1 (0.48), 545.2 (0.48)"}, "edge_eV": {"r²SCAN, whole hole": 531.68, "r²SCAN, half a hole": 531.52, "LAK, whole hole": 531.61}, "mean_energy_eV": {"r²SCAN, whole hole": 538.89, "r²SCAN, half a hole": 539.09, "LAK, whole hole": 538.84}}, "absorption_with_the_defect": {"cross-section_in_Mb_at_every_0.5_eV_from_528_eV": {"r²SCAN, whole hole": "0.00 0.00 0.00 0.00 0.00 0.00 0.02 0.13 0.37 0.63 0.81 0.90 0.97 0.95 0.90 0.95 0.82 0.58 0.52 0.64 0.79 0.78 0.68 0.65 0.60 0.52 0.46 0.43 0.40 0.37 0.36 0.36 0.34 0.30 0.31 0.35 0.36 0.37 0.38 0.35 0.34", "r²SCAN, half a hole": "0.00 0.00 0.00 0.00 0.00 0.02 0.08 0.21 0.38 0.58 0.77 0.92 1.01 0.92 0.92 1.05 0.95 0.73 0.68 0.82 0.94 0.89 0.88 0.87 0.78 0.69 0.62 0.56 0.52 0.48 0.47 0.44 0.38 0.35 0.39 0.41 0.43 0.44 0.41 0.39 0.39", "LAK, whole hole": "0.00 0.00 0.00 0.00 0.00 0.00 0.03 0.16 0.43 0.69 0.85 0.90 0.92 0.88 0.86 0.91 0.75 0.54 0.51 0.63 0.78 0.75 0.65 0.62 0.56 0.49 0.44 0.40 0.38 0.37 0.36 0.36 0.35 0.31 0.31 0.34 0.35 0.36 0.37 0.34 0.33"}, "peaks_in_eV_(and_Mb)": {"r²SCAN, whole hole": "534.2 (0.98), 535.5 (0.95), 538.2 (0.81), 546.9 (0.38)", "r²SCAN, half a hole": "534.0 (1.01), 535.6 (1.05), 538.0 (0.94), 546.4 (0.44)", "LAK, whole hole": "534.0 (0.92), 535.4 (0.91), 538.1 (0.79), 546.9 (0.37)"}, "edge_eV": {"r²SCAN, whole hole": 531.78, "r²SCAN, half a hole": 531.62, "LAK, whole hole": 531.68}, "mean_energy_eV": {"r²SCAN, whole hole": 538.4, "r²SCAN, half a hole": 538.62, "LAK, whole hole": 538.34}}, "change_from_the_perfect_film_eV": {"edge": {"r²SCAN, whole hole": 0.09, "r²SCAN, half a hole": 0.1, "LAK, whole hole": 0.06}, "mean energy": {"r²SCAN, whole hole": -0.48, "r²SCAN, half a hole": -0.47, "LAK, whole hole": -0.5}}, "run_times": ["r²SCAN ground state, with core levels and field gradients, in VASP, 2 runs (173 to 174 atoms): 539 to 912 s each on 16 vCPUs (AMD EPYC).", "r²SCAN single point with a core hole, and its absorption at that density, in VASP, 2 runs (173 to 174 atoms): 2,459 to 2,490 s each on 16 vCPUs (Intel Xeon).", "r²SCAN single point with half a core hole, and its absorption at that density, in VASP, 2 runs (173 to 174 atoms): 1,678 to 2,982 s each on 16 vCPUs (AMD EPYC, Intel Xeon).", "LAK single point with a core hole, and its absorption at that density, in VASP, 2 runs (173 to 174 atoms): 2,219 to 3,295 s each on 16 vCPUs (AMD EPYC, Intel Xeon).", "LAK ground state, with core levels and field gradients, in VASP, 2 runs (173 to 174 atoms): 587 to 666 s each on 16 vCPUs (Intel Xeon)."]}